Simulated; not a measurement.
{"formula": "Ca5YIn6", "space_group": "Immm", "property": "electric field gradients and quadrupole couplings", "method": {"name": "r²SCAN", "program": "dft", "known_error": "In our tests on 74 crystals, 83 quadrupole couplings of various elements lay typically 10% from the measured ones, and within 25% four times in five, though small ones can be far off."}, "notes": ["The gradients are for atoms at rest. Vzz is the tensor's principal value of largest size. A coupling is the size of eQVzz/h, for the isotope's tabulated quadrupole moment Q (Stone, IAEA, INDC(NDS)-0833, 2021). A site's number counts its element's sites in the structure's order.", "Spin–orbit coupling is left out, which can move the gradients at and beside In. In our tests it moved some heavy elements' by next to nothing, and Bi's in Bi₂Se₃ by over half."], "caution": "Some of these results are doubtful; see the notes after them.", "structure": {"cell": {"a": 5.404, "b": 7.647, "c": 16.213}, "sites": [["Ca", "2a", 0, 0, 0], ["Ca", "4i", 0, 0, 0.3288], ["Ca", "4j", 0.5, 0, 0.1656], ["Y", "2d", 0.5, 0, 0.5], ["In", "4h", 0, 0.2436, 0.5], ["In", "8l", 0, 0.2543, 0.1639]], "relaxed_in": "r²SCAN", "starting_structure": "a calculated one from the Alexandria database"}, "values": {"sites": {"Ca1": {"Vzz_1e21_V_per_m2": -0.7, "asymmetry": 0.25, "isotope": "43Ca", "quadrupole_coupling_size_MHz": 0.695, "highest_NQR_line_MHz": 0.148}, "Ca2": {"Vzz_1e21_V_per_m2": 0.35, "asymmetry": 0.37, "isotope": "43Ca", "quadrupole_coupling_size_MHz": 0.341, "highest_NQR_line_MHz": 0.072}, "Ca3": {"Vzz_1e21_V_per_m2": -0.14, "asymmetry": 0.09, "isotope": "43Ca", "quadrupole_coupling_size_MHz": 0.143, "highest_NQR_line_MHz": 0.031}, "Y": {"Vzz_1e21_V_per_m2": 1.1, "asymmetry": 0.76}, "In1": {"Vzz_1e21_V_per_m2": 3.13, "asymmetry": 0.75, "Vzz_axis": "along c", "isotope": "115In", "quadrupole_coupling_size_MHz": 58.4, "highest_NQR_line_MHz": 9.26}, "In2": {"Vzz_1e21_V_per_m2": -2.83, "asymmetry": 0.04, "Vzz_axis": "along its bonds to Ca and Y", "isotope": "115In", "quadrupole_coupling_size_MHz": 52.7, "highest_NQR_line_MHz": 8.79}}}, "ground_state": {"method": "r²SCAN", "program": "dft", "energy_above_hull_meV_per_atom": 6, "magnetic_order": "none"}, "notes_on_the_results": {"notes": ["At In1, a coarser mesh of k-points changes the gradient by 14%.", "At In2, a coarser mesh of k-points changes the gradient by 7%.", "By Löwdin's projections, In1's p orbital along the axis of Vzz holds 0.76 electrons, and the two across it 0.79 each on average; In2's p orbital along the axis of Vzz holds 0.81 electrons, and the two across it 0.78 each on average. These counts move charge from anions to cations, so they compare only between sites with like neighbours, and to about 0.03 electron. In our tests an imbalance of under 0.2 electron followed the gradient poorly.", "At Ca1, Ca2, Ca3 and Y, a coarser mesh of k-points may change the gradient by up to a quarter, or by 0.04 × 10²¹ V/m² where it is small."]}, "run_times": {"this_property": ["r²SCAN single point with electric field gradients (12 atoms, 560 k-points): 16 s on 16 vCPUs (AMD EPYC).", "r²SCAN single point with electric field gradients (12 atoms, 243 k-points): 24 s on 4 vCPUs (AMD EPYC).", "r²SCAN single point (12 atoms, 243 k-points): 36 s on 4 vCPUs (AMD EPYC).", "Together these used 8.3 vCPU-minutes."]}}